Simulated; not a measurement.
{"formula": "AgSc(SO4)2", "space_group": "C2/m", "property": "lattice thermal conductivity", "of": {"temperature_K": 300}, "method": {"name": "the phonons' Boltzmann equation with three-phonon, four-phonon and isotope scattering, and wave-like tunnelling between branches, on forces from r²SCAN", "program": "The DFT code, phono3py 4.13 and FourPhonon 1.3, with our own scripts for the force constants", "known_error": "In our tests near 300 K, some in PBEsol, crystals that were too anharmonic for this method or had imaginary modes came out at 0.3 to 4 times the measured value."}, "notes": ["The crystal is taken as perfectly ordered, and any mixing of its elements on one kind of site, as in a solid solution, would usually lower the conductivity, and greatly if their masses differ widely.", "An element's sites are numbered in the order in which the structure lists them.", "Wavevectors q are in the reciprocal axes of the conventional cell.", "The remaining notes are on the crystal's structure and ground state.", "r²SCAN puts Cu's and Ag's filled d levels too high, so such a compound's gap is typically 0.8 to 1.5 eV too narrow, and can close."], "caution": "Some of these results are doubtful; see the notes after them.", "values": {"conductivity_W_per_m_K": null}, "structure": {"cell": {"a": 8.398, "b": 5.345, "c": 7.347, "beta": 92.75}, "sites": [["Ag", "2a", 0, 0, 0], ["Sc", "2c", 0, 0, 0.5], ["S", "4i", 0.3458, 0, 0.2738], ["O", "4i", 0.2309, 0, 0.4206], ["O", "4i", 0.2692, 0, 0.0933], ["O", "8j", 0.0507, 0.2745, 0.7004]], "relaxed_in": "r²SCAN", "starting_structure": "a calculated one from the Alexandria database"}, "ground_state": {"method": "r²SCAN", "program": "dft", "energy_above_hull_meV_per_atom": 15, "magnetic_order": "none"}, "notes_on_the_results": {"notes": ["The conductivity isn't settled, since the calculation gives its phonons a mean width of 15.4% of their frequencies, counting none as over 100%, which is too wide for the method, whose limit is 8%. That width may be the method's error, since the crystal has stiff bonds, with phonons up to 1274 cm⁻¹, and where such bonds swing, as in a molecular ion, this method can overstate four-phonon scattering. Without four-phonon scattering, whose calculated rates are unsure once they are so high, the mean width would be 5.0%. The fitted force constants give no imaginary phonon.", "The solution itself came to 0.98 W/(m K), as a mean over directions. That and the figures below may be far off, and count as no values. In our tests, crystals that were too anharmonic mostly came out at 0.4 to 0.9 times their measured conductivities, but CuI at 4 times. The force constants were fitted to the forces in 118 randomly displaced supercells, with Born charges found by perturbation theory with r²SCAN.", "By direction, the solution came to 1.05 W/(m K) along a, 1.16 along b and 0.70 along c, and its principal values are 0.66, 1.11 and 1.16. The lowest lies 18° from c.", "The heat capacity is 2.00 MJ/(m³ K). In displacements as large as classical thermal motion's, the cubic forces are 13% of the harmonic ones. The strongest bonds set that figure, which says little of a loosely held atom. Over all the modes, most of which carry little heat, the phonons' widths are on average 15.4% of their frequencies, and would be 5.0% without four-phonon scattering. Four-phonon collisions make 38% of the scattering of those that carry the heat.", "Half of the heat is carried by phonons below 152 cm⁻¹, and nine tenths below 379, in a spectrum that reaches 1274 and whose widest gap runs from 670 to 1003. Half is carried by free paths of over 0.98 nm, in modes that hold 6.5% of the heat capacity. Half is carried by phonons that are faster than 2.4 km/s, and half by those that live longer than 0.41 ps. These medians follow whichever modes still carry the heat, so more scattering can raise them.", "By frequency, in steps of 100 cm⁻¹ from zero, the shares of the heat are 37, 21, 13, 20, 3 and 1%, with 5% above 600. By branch, counted from the lowest at each wavevector, the first 6 carry 4, 11, 7, 8, 4 and 4%, and the other 30 together 61%.", "These are the 8 modes with the largest shares of the heat on this mesh of 630 wavevectors, each with its number of equivalent wavevectors, its frequency, speed and lifetime, and their joint share: branch 2 at q = (0, 1/9, 0), ×2, 24 cm⁻¹, 3.4 km/s, 6.7 ps, 2.2%; branch 3 at q = (0, 0, 1/7), ×2, 26 cm⁻¹, 4.7 km/s, 3.0 ps, 1.7%; branch 2 at q = (0, 1/9, 1/7), ×4, 24 cm⁻¹, 2.4 km/s, 5.1 ps, 1.4%; branch 4 at q = (1/5, 0, −1/7), ×2, 30 cm⁻¹, 3.2 km/s, 3.9 ps, 1.1%; branch 4 at q = (1/5, 0, 0), ×2, 39 cm⁻¹, 5.1 km/s, 1.1 ps, 1.0%; branch 17 at q = (0, 1/9, 1/7), ×4, 319 cm⁻¹, 7.7 km/s, 0.47 ps, 0.8%; branch 4 at q = (0, 1/9, 1/7), ×4, 58 cm⁻¹, 5.7 km/s, 0.53 ps, 0.8%; branch 4 at q = (1/5, 1/9, 0), ×4, 65 cm⁻¹, 5.4 km/s, 0.49 ps, 0.8%. The modes nearest Γ also stand for the longer waves that the mesh misses, so their shares, and those of the lowest frequencies, depend on the mesh. The four-phonon rates are sampled at random, so the lifetime and share of a mode that is scattered mostly that way can be far off.", "It would be 59% higher without four-phonon scattering, the same with one isotope of each element, and the same by relaxation times, which treat every collision as resisting the flow. Tunnelling between modes gives 49% of it, or 0.48 W/(m K), which is left out of the shares of the heat above. Our own correction for the longest sound waves, which phono3py's mesh samples poorly, gives 2% of the conductivity. In grains of 100 nm, whose walls scatter every phonon, it is 0.96 W/(m K), or 98% as much. That includes 0.48 W/(m K) of tunnelling, which was calculated again with the walls' scattering added to the modes' widths. Of the heat in those grains, tunnelling aside, half is carried below 155 cm⁻¹ and nine tenths below 379, and the lowest three branches carry 21%. With tunnelling, the conductivity within such a grain is 1.04 W/(m K) along a, 1.14 along b and 0.69 along c. Tunnelling isn't calculated again for the mean values without four-phonon scattering and with one isotope of each element, but is held at 0.48 W/(m K).", "By the fitted force constants, the lowest optical mode at Γ is 30 cm⁻¹, moving the atoms mostly along b, with 68% of its kinetic energy on Ag and 19% on O; and the lowest mode of the waves that double the cell, at the zone-boundary point q = (1, 0, 0), is 18 cm⁻¹, with 60% of its kinetic energy on Ag and 26% on O (13% on O2 and 12% on O3). Under 40 cm⁻¹ the fit can be off by tens of cm⁻¹, and can hide a weak instability. A mode can be low because its atoms are heavy, so these shares needn't show which atom is held most loosely.", "At 300 K its phonons are strongly damped. Heat then also shifts their frequencies, which is left out, and can change the value by a third or more. The widths and the four-phonon share may be too high, and the conductivity too low, since the crystal has stiff bonds, with phonons up to 1274 cm⁻¹, and where such bonds swing, as in a molecular ion, this method can overstate four-phonon scattering.", "In its harmonic spectrum, by frozen waves, a mode at Γ or on the zone's boundary is too soft, beside the calculation's noise, to be sure of its frequency or that it's real."]}, "run_times": {"this_property": ["Drawing of randomly displaced supercells: 1 s on 4 vCPUs (Intel Xeon).", "r²SCAN single point, 76 runs: from 10 s (36 atoms, 2×2×2 k-mesh) to 29 s (48 atoms, 2×2×2 k-mesh) on 4 vCPUs (AMD EPYC), summing to 22 min.", "r²SCAN single point, 46 runs (60 atoms): from 7 s (6 k-points) to 12 s (2×2×2 k-mesh) on 16 vCPUs (AMD EPYC), summing to 7.1 min.", "r²SCAN DFPT permittivity and Born charges with their ground state (12 atoms, 63 k-points, further k-points of its own for the field's response): 11 s on 16 vCPUs (AMD EPYC).", "phono3py and FourPhonon, phonon Boltzmann transport with three-phonon scattering and randomly sampled four-phonon processes, after a fit of force constants to given forces (12 atoms, 630 three-phonon q-points): 8.3 min on 16 vCPUs (AMD EPYC).", "Together these used 5.7 vCPU-hours."]}}